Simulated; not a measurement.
{"formula": "Ti5NbC5", "space_group": "C2/m", "property": "Bader charges", "method": {"name": "r²SCAN, with Bader's analysis of the density", "program": "our DFT code", "known_error": "In our tests on over 100 crystals, our DFT code's and VASP's mean charges of an element differed by 0.01 e in the median, and by about 0.3 e at most, in perchlorates, where our DFT code's match a calculation with all the electrons."}, "notes": ["Sites are numbered by element in the order of the structure's list, and are given only where an element's atoms differ by 0.05 e or more.", "A Bader charge is not an oxidation state: in a salt it's usually smaller, and in an alloy it also counts how the atoms share the space.", "Our own script averages the atoms' charges, and gives any maximum of the density on a bond between two like atoms of a non-metal or metalloid to those atoms.", "Electrons between the atoms, as in an electride, count as an atom's unless the density has a maximum there."], "values": {"mean_charges_e": {"Ti": 1.55, "Nb": 1.9, "C": -1.93}, "charges_of_unlike_sites_e": {"Ti1": 1.33, "Ti2": 1.63, "Ti3": 1.58}, "mean_basin_volumes_Å3": {"Ti": 9.8, "Nb": 10.5, "C": 12.9}}, "structure": {"cell": {"a": 9.738, "b": 4.353, "c": 6.166, "beta": 108.46}, "sites": [["Ti", "2a", 0, 0, 0], ["Ti", "4i", 0.3221, 0, 0.1695], ["Ti", "4i", 0.3288, 0, 0.6532], ["Nb", "2c", 0, 0, 0.5], ["C", "2d", 0, 0.5, 0.5], ["C", "4i", 0.1683, 0, 0.3298], ["C", "4i", 0.1684, 0, 0.8395]], "relaxed_in": "r²SCAN", "starting_structure": "a calculated one from the Alexandria database"}, "ground_state": {"method": "r²SCAN", "program": "our DFT code", "energy_above_hull_meV_per_atom": 32, "magnetic_order": "none"}, "run_times": {"this_property": ["Our DFT code, r²SCAN single point with Bader charges (11 atoms, 784 k-points): 18 s on 16 vCPUs (AMD EPYC)."]}}